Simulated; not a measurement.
{"formula": "La2ScAl2", "space_group": "P4/mbm", "property": "relaxed structure and formation energy", "method": {"name": "r²SCAN", "program": "dft", "known_error": "On alloys and other crystals with few anions or none in our tests, it missed measured formation enthalpies by 0.05 eV per atom and volumes by 1.5% on average. Its competing phases and elements may have used any of our builds. Put on one zero, their energies agreed within 0.13 meV per atom in nine of ten, but about one magnetic run in fifty ended in another state."}, "notes": ["A learned potential took the relaxation's first steps, and DFT finished it. No distortion of lower symmetry was looked for, except any that an order of spins or orbitals brings, so the crystal may be unstable against one.", "The hull is built from a list of measured and predicted phases of these elements, in the same method. Most of those were relaxed by a learned potential and then loosely by DFT, which in a few left the potential's cell as it was.", "In our tests the cohesive energies of 22 transition metals missed by 0.4 eV per atom on average, and a compound carries its elements' errors in proportion.", "The states at the Fermi level are averaged over about 0.1 eV.", "The formation energy is relative to double hcp La, hcp Sc (ferromagnetic in r²SCAN, unlike the real metal; the moments lower that metal by about 40 meV per Sc atom) and fcc Al.", "Our list of phases has no other structure of this formula, so none was compared."], "values": {"formation_energy_eV_per_atom": -0.297, "energy_above_hull_meV_per_atom": 100, "cohesive_energy_eV_per_atom": 4.11, "band_gap_eV": 0.0, "states_at_fermi_level_per_eV_per_atom": 1.13, "unenhanced_sommerfeld_coefficient_mJ_per_K2_per_mol_of_atoms": 2.66, "density_g_per_cm3": 4.36, "volume_Å3_per_atom": 28.69, "magnetic_order": "none", "dimensions_of_bonding": 3, "is_polar": false, "nearest_neighbours_Å": {"Al–Al": 2.68, "Sc–Al": 3.1, "La–Al": 3.26}, "neighbours": {"La": "6 Al (2 at 3.26 and 4 at 3.33 Å), 4 Sc at 3.72 Å and 1 La at 3.85 Å", "Sc": "4 Al at 3.10 Å and 8 La at 3.72 Å [cuboctahedron]", "Al": "1 Al at 2.68 Å, 2 Sc at 3.10 Å and 6 La (2 at 3.26 and 4 at 3.33 Å)"}, "lowest_mixture_of_other_formulas": [{"formula": "LaAl", "space_group": "Cmcm", "share_of_atoms": 0.5, "formation_energy_eV_per_atom": -0.466, "structure_is_from": "the Materials Project"}, {"formula": "Sc2Al", "space_group": "P6_3/mmc", "share_of_atoms": 0.3, "formation_energy_eV_per_atom": -0.376, "structure_is_from": "the Materials Project"}, {"formula": "La3Al", "space_group": "P6_3/mmc", "share_of_atoms": 0.2, "formation_energy_eV_per_atom": -0.259, "structure_is_from": "the Materials Project"}], "energy_above_that_mixture_meV_per_atom": 100}, "structure": {"cell": {"a": 7.792, "c": 4.726}, "sites": [["La", "4g", 0.1747, 0.6747, 0], ["Sc", "2b", 0, 0, 0.5], ["Al", "4h", 0.3783, 0.8783, 0.5]], "relaxed_in": "r²SCAN", "before_relaxation": {"source": "a calculated one from the Alexandria database", "space_group": "P4/mbm", "cell": {"a": 7.746, "c": 4.714}, "sites": [["La", "4g", 0.1744, 0.6744, 0], ["Sc", "2b", 0, 0, 0.5], ["Al", "4h", 0.3771, 0.8771, 0.5]]}}, "notes_on_the_results": {"notes": ["No lower state came from starting with parallel spins."]}, "run_times": {"relaxation_and_ground_state": ["The learned potential PET-MAD, first guess at the structure, which DFT may not use (10 atoms): 9 s on 4 vCPUs (AMD EPYC).", "r²SCAN single point, 5 runs (10 atoms): from 13 s (128 k-points, light settings) to 27 s (128 k-points, spin-polarised, light settings) on 4 vCPUs (AMD EPYC), summing to 1.7 min.", "r²SCAN relaxation (10 atoms, 128 k-points, 4 steps): 16 s on 4 vCPUs (AMD EPYC).", "r²SCAN single point with band energies (10 atoms, 160 k-points, bands at 98 k-points): 10 s on 16 vCPUs (AMD EPYC).", "Together these used 11 vCPU-minutes."]}}